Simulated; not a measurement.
{"formula": "CdTe", "space_group": "F-43m", "property": "point defect", "of": {"defect": "interstitial Ti"}, "method": {"name": "HSE06 supercell at one k-point, with the atoms relaxed from where r²SCAN+rVV10 left them after a search in PBEsol, and corrected for its size, with r²SCAN+rVV10's changes of energy in a larger supercell of 128 atoms", "program": "VASP 6.6.1, with our DFT code for the band gap and the permittivities, and pydefect 0.10.1 for the correction", "known_error": "Twelve levels of V to Ni in five semiconductors, none an oxide or halide, lay 0.2 eV too near the valence band on average and up to 0.75; those tests had no larger supercell and no relaxation in the hybrid. This method failed a later check on impurities of many sorts, though it would have passed without the cases in Ge. It missed 11 of 52 measured levels, and we allowed at most a fifth. With each missed one put at a band edge, it was off by 17% of the gap on average, and a guess of mid-gap by 24%. That leaves out 54 more, which it hadn't settled or hadn't been run for. Of the 33 in hosts other than Ge it missed 2, and was off by 9%, against that guess's 24%."}, "notes": ["Charges from +4 to −2 were calculated, in a supercell of 54 atoms whose images lie 13.8 Å apart. There, at one mean-value k-point, away from Γ, VASP relaxed 29 defect structures with PBEsol, and then, with r²SCAN+rVV10, the best at each charge that the defect held. A relaxation stops, often at its first step in the second functional, once it is predicted to gain under 4 meV more in the first or 8 meV in the second, and that gain is counted. One that runs out of steps may have up to 50 meV left. The size correction (after Kumagai and Oba) uses a static permittivity of 10.5.", "Where Ti has a partly filled d or f shell, its levels are less sure, since its starting structures and spins come from semilocal functionals, and a hybrid too can misplace such a shell.", "Each charge's spin was chosen at a k-point that splits degenerate levels, and in PBEsol unless another came close there, so a higher one may be the true one. Only its likeliest places were calculated, so a lower one may have been missed. Only the nearest neighbours are listed, so longer bonds may be left out.", "The remaining notes are on the crystal's structure and ground state.", "Without spin–orbit coupling, a narrow gap in r²SCAN+rVV10 of a compound of Sb, Te, Hg or Tl can be too wide as well as too narrow.", "With spin–orbit coupling a gap in r²SCAN+rVV10 is usually too narrow, so it needn't be nearer the real one than the gap without."], "structure": {"cell": {"a": 6.52}, "sites": [["Cd", "4a", 0, 0, 0], ["Te", "4c", 0.25, 0.25, 0.25]], "relaxed_in": "r²SCAN+rVV10", "starting_structure": "a measured one from the Crystallography Open Database"}, "values": {"host_band_gap_eV": 1.57, "stable_charges": [3, 2, 1, 0], "further_charges_may_be_stable": true, "transition_levels": [{"charges": "+3/+2", "above_valence_band_eV": 0.36, "below_conduction_band_eV": 1.22}, {"charges": "+2/+1", "above_valence_band_eV": 1.18, "below_conduction_band_eV": 0.39}, {"charges": "+1/0", "above_valence_band_eV": null, "below_conduction_band_eV": null}], "capture_of_a_carrier": {"charge_before": 1, "captures": "hole", "zero_phonon_line_eV": 1.18, "relaxation_energy_eV": 0.21, "mean_phonon_energy_meV": 16, "huang_rhys_factor": 13.5, "classical_barrier_to_nonradiative_capture_eV": 1.1, "emission_peak_if_radiative_eV": 0.97, "emission_width_at_300_K_eV": 0.25}}, "ground_state": {"method": "r²SCAN+rVV10", "program": "our DFT code", "energy_above_hull_meV_per_atom": 0, "magnetic_order": "none"}, "notes_on_the_results": {"notes": ["VASP then relaxed the perfect cell and eight of the defect's structures in HSE06, on the same lattice but without dispersion forces. The perfect cell's atoms hardly moved. The valence-band top is the perfect cell's highest level, moved by r²SCAN's step from its k-point to the true top, and the gap of 1.6 eV is HSE06's by our DFT code. These values leave out spin–orbit coupling, which narrows the ground state's gap by 0.26 eV.", "With r²SCAN+rVV10, VASP also relaxed the states that are stable or nearly so in a larger supercell, of 128 atoms whose images lie 18.4 Å apart, and corrected them likewise. That changed their energies by −0.14 eV at +4, −0.18 eV at +3, −0.06 eV at +2 and −0.02 eV at +1. HSE06 wasn't run in that cell, and its energies at those charges are given the same changes. A still larger cell might move a level by up to as much again, either way.", "As the Fermi level rises through the gap, the defect's charge goes from +3 to +2, then +1, then 0. (+3/+2) lies 0.36 eV above the valence-band top and 1.22 eV below the conduction-band bottom. (+2/+1) lies 1.18 eV above the valence-band top and 0.39 eV below the conduction-band bottom. (+1/0) isn't settled: at a charge of 0, a further electron may well be held like the one before it, but this method can't show by how much. It isn't known whether the defect can turn negative.", "Counting from the valence-band top, the study from r²SCAN+rVV10's energies, in the same gap, has (+3/+2) at 0.21 eV; (+2/+1) at 0.97 eV; (+1/0) not settled.", "At a charge of +3, with one unpaired electron and 94% of the atoms' spin on one Ti, it has 4 Te at 2.73 Å. At a charge of +2, with two unpaired electrons and 97% of the atoms' spin on one Ti, it has 6 Te at 3.08 to 3.19 Å and 4 Cd at 3.10 Å. At a charge of +1, with three unpaired electrons and 92% of the atoms' spin on one Ti, it has 4 Cd at 3.00 to 3.07 Å and 6 Te at 3.20 to 3.22 Å.", "The defect's own relaxation in HSE06 gained 0.03 eV at +4, 0.03 eV at +3, 0.01 eV at +2, 0.00 eV at +1, 0.02 eV at 0, 0.02 eV at −1 and 0.02 eV at −2.", "At a charge of +1 the defect can capture a hole from the valence-band top, which frees 1.18 eV. The atoms then move, by 2.8 amu^½ Å in mass-weighted distance, and give 0.21 eV to phonons, so the emission peaks at 0.97 eV. Of that relaxation, 0.08 eV is the correction for the cell's size, mostly for the ions' polarisation beyond it. The motion and its forces are only those within the cell. By the forces that set off that motion, the phonons' mean energy is 16 meV, and so the Huang–Rhys factor is 14. That makes the band 0.14 eV wide at half its height in the cold, and 0.25 eV at 300 K. The two states' parabolas cross 1.1 eV up, which is the classical barrier to capture without light. Any error in HSE06's gap passes into these energies. Stiff modes rule the phonons' mean energy, so the Huang–Rhys factor is a lower bound. This isn't the light of a transition within Ti's own d or f shells, which wasn't calculated. In our one test, HSE06 put the emission of C in GaN 0.6 eV too low.", "These further numbers aren't settled. Another state at a charge of 0 isn't counted, since some of the charge is in a band. If it is counted, then by HSE06's own states, at +4, +3, +2, +1, 0, −1 and −2, (+1/0) lies 0.71 eV inside the conduction band. The energy of so spread an electron depends on the cell. At its one k-point, the perfect crystal's lowest empty level lies 0.95 eV above the conduction-band bottom, and the electron gains up to 0.07 eV by exchange with itself.", "The functionals r²SCAN+rVV10, HSE06 and DD-RSH-CAM agree that this defect can turn positive (a donor level), and that it is stable at a charge of +3, +2, +1 and 0. A level counts here however deep it is, and needn't dope the crystal. Further charges may be stable in each. Of the levels that can be compared, (+2/+1) differs most: r²SCAN+rVV10, HSE06 and DD-RSH-CAM put it 62%, 75% and 83% of the way up their gaps, and differ by 21% of the gap. Levels that aren't settled in r²SCAN+rVV10, HSE06 or DD-RSH-CAM are left out of this comparison, and the functionals may differ more on those. These results aren't independent: each hybrid starts from r²SCAN+rVV10's structures and spins and tries no other charge, and r²SCAN+rVV10 takes HSE06's band edges."]}, "run_times": {"this_property": ["Our DFT code, r²SCAN single point, 2 runs (2 atoms): 2 s (5×5×5 k-mesh) and 3 s (8×8×8 k-mesh) on 4 vCPUs (Intel Xeon 6975P-C).", "Our DFT code, r²SCAN single point with band energies, 3 runs (2 atoms): from 3 s (7×7×7 k-mesh, bands at 4 k-points) to 5 s (5×5×5 k-mesh, bands at 2 k-points) on 4 vCPUs, summing to 12 s.", "Our DFT code, HSE06 single point (2 atoms, 6×6×6 k-mesh): 4 s on 16 vCPUs (AMD EPYC).", "Our DFT code, r²SCAN DFPT Γ-point phonons, permittivity and Born charges with their ground state (2 atoms, 7×7×7 k-mesh, 10×10×10 k-mesh for the density and further k-points of its own for the field's response): 36 s on 4 vCPUs (AMD EPYC).", "pydefect, finite-size charge corrections, 42 runs: 2 to 4 s each on 4 vCPUs, summing to 98 s.", "Its runs, timed or not, include those on the perfect crystal, and the semilocal search for the defect's structures."]}}